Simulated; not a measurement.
{"material": "amorphous SiO₂/largely crystalline HfO₂ with an oxide layer of 75% Ge and 25% Ba", "family": "dipole layers between amorphous silica and largely crystalline hafnia", "design": {"dopant": "Ba", "codopant": "Ge", "share": 75}, "added_cations_1e14_per_cm2": {"Ba": 1.81, "Ge": 5.44}, "method": "Learned potentials made this structure. NEP89 quenched the two films, and PET-MAD relaxed them, and then, with every mass set to 25 u, melted the middle of the stack at 5000 K, held it at 3200 K for 4.5 ps, cooled it to 1400 K in 9 ps and then to 100 K, and relaxed it. r²SCAN at 500 eV (PAW, Γ point, dipole correction) then relaxed it for up to 12 steps, towards 0.12 eV/Å. Atoms tagged 0 stayed where the potentials put them, and those tagged 2 moved as one body. The undoped stacks' and crystalline oxides' values were calculated beforehand in the DFT code, with the same PAW files. A threshold shift is the vacuum step of a blank, which is the same stack with a layer of HfO₂, less this stack's.", "check_against_measurements": "This method missed its check: for six elements, differences between mean shifts were 0.32 V off, where 0.25 was allowed and predicting no change gives 0.44. That supports a large change's direction, and not its size. The other quantities are unchecked. No measured shift was compared for Ba. No measured shift was compared for Ge.", "limits": "There is no silicon channel, gate metal or fixed charge, and the layer was put at the interface by hand. The potentials have no explicit long-range electrostatics. PET-MAD's energies favour large dipoles more than r²SCAN's do, so it probably exaggerates differences between layers. The slab's free faces can set its gap. The melt's height is fixed by an assumed volume for each oxide, which the added thickness mostly repeats.", "note": "This is one small glass. Its step scatters from glass to glass by 0.6 to 1.2 V, depending on the layer, so only the mean of many is a prediction. A state's shares are as the DFT code divides it among the atoms, and another division would give other shares.", "zero_of_the_shifts": "The blank only adds HfO₂ to HfO₂, which should shift nothing, yet its vacuum step lies 0.26 ± 0.05 V from that of the stack with no layer, for an unknown cause. So the zero of these shifts is unsure by about that much, and those from the blank were mostly more negative than the measured ones.", "threshold_shift_of_all_cells_V": {"mean": -0.513, "standard_error": 0.077, "cells": 126, "mean_from_the_stack_with_no_layer": -0.243}, "r2SCAN": {"vacuum_step_hafnia_less_silica_eV": 0.092, "slab_gap_eV": 3.526, "highest_filled_state_shares": {"O": 0.95, "Si": 0.0, "Hf": 0.05, "Ge": 0.0, "Ba": 0.0}, "lowest_empty_state_shares": {"O": 0.63, "Si": 0.06, "Hf": 0.04, "Ge": 0.25, "Ba": 0.02}, "threshold_shift_V": -1.043, "largest_force_left_eV_per_angstrom": 0.162, "dopants": {"Ba": {"effective_coordination_number": 6.08, "oxygen_bond_angstrom": 2.728, "share_of_its_oxygens_on_Si": 0.17, "share_of_its_oxygens_on_Hf": 0.75}, "Ge": {"effective_coordination_number": 4.22, "oxygen_bond_angstrom": 1.791, "share_of_its_oxygens_on_Si": 0.16, "share_of_its_oxygens_on_Hf": 0.53}}, "Si_O_Si_bridges": 46, "oxygens_on_one_Si": 4, "O_O_bonds": 0}, "structure_from_the_learned_potentials": {"cell_angstrom": [10.5, 10.5, 29.0], "elements": "O O O O Si O O Si O O O Si O O Si O O Si O O O O O O O O O O Si O Si O Si O O Si O Si O O O O Si O Si O O Si O O Si Si Si O O Si O O O O O Si Si O Si Si O Si Si Si O O O O O O O O O O Hf Hf Hf Hf Hf O Hf O O Hf Hf O O O O O O O O Hf O O O Hf Hf O Hf O O Hf Hf O Hf O O Hf O O O O O O Hf O O Hf Hf Hf O O Hf Hf Hf O Hf O O O O O O O O O O O Ge O O Ge Ge O Ge O Ge O O Ba O O Ba O O Ge O O", "tags": "0100001010110000100011001011011001110111011010101010100011111110001101102121212122212111221212222211221212211112222121111221121121112222111112211111111111111111111111", "positions_angstrom": [[1.927, 1.31, 7.582], [8.183, 8.448, 11.914], [3.949, 4.829, 5.811], [0.362, 1.265, 5.461], [1.901, 1.433, 5.949], [4.692, 8.739, 5.327], [6.794, 6.248, 12.139], [2.369, 4.428, 5.941], [1.17, 1.492, 12.031], [0.579, 6.617, 7.385], [1.279, 6.597, 11.635], [5.689, 5.184, 11.634], [9.398, 4.539, 7.162], [5.057, 4.369, 8.012], [8.849, 8.543, 6.007], [2.846, 0.21, 5.435], [1.223, 9.199, 11.969], [0.757, 1.27, 8.699], [10.086, 7.746, 5.286], [2.122, 8.178, 5.806], [9.559, 0.13, 11.718], [9.343, 5.912, 11.818], [7.41, 8.107, 5.374], [7.438, 3.297, 8.387], [5.498, 2.232, 9.631], [5.612, 6.641, 6.621], [5.147, 7.865, 9.432], [2.841, 8.046, 10.284], [5.364, 5.053, 6.581], [0.914, 4.144, 11.782], [5.486, 2.428, 13.184], [6.166, 9.104, 7.445], [8.04, 3.655, 6.91], [4.501, 2.302, 14.453], [0.116, 5.219, 9.521], [9.096, 8.159, 9.142], [9.86, 1.13, 7.894], [0.642, 0.087, 11.397], [4.879, 1.487, 11.99], [0.433, 2.521, 9.751], [2.357, 2.89, 5.388], [8.51, 9.59, 9.59], [8.098, 6.89, 11.439], [6.804, 4.389, 6.1], [0.281, 2.701, 11.373], [1.598, 4.3, 7.397], [4.902, 8.413, 12.062], [5.981, 8.136, 6.137], [6.996, 0.388, 11.172], [1.528, 5.65, 5.186], [5.582, 0.963, 10.622], [9.491, 1.085, 6.307], [6.036, 3.622, 9.07], [8.904, 10.156, 5.855], [3.611, 9.394, 7.633], [0.962, 7.053, 5.868], [5.32, 4.02, 12.709], [0.113, 8.026, 9.791], [8.182, 6.98, 9.806], [1.019, 0.084, 9.796], [6.349, 4.563, 10.325], [8.246, 9.889, 11.149], [4.319, 7.594, 10.8], [8.875, 8.168, 7.581], [4.966, 9.235, 8.524], [0.256, 5.11, 7.9], [4.335, 6.006, 11.252], [0.233, 5.478, 11.119], [3.306, 9.262, 6.033], [1.353, 8.013, 10.852], [4.894, 10.362, 9.676], [8.444, 2.309, 6.087], [2.454, 6.737, 23.752], [9.651, 1.799, 14.764], [2.45, 1.488, 23.755], [4.196, 9.101, 18.721], [5.952, 9.178, 23.81], [8.921, 9.062, 16.111], [4.199, 1.528, 21.8], [2.566, 0.626, 16.769], [9.453, 5.366, 22.28], [4.202, 2.781, 23.384], [0.703, 8.03, 23.382], [9.615, 4.505, 18.67], [7.701, 8.03, 23.382], [9.531, 0.346, 20.041], [0.638, 7.217, 19.693], [3.988, 3.641, 18.007], [7.701, 1.53, 21.8], [0.702, 2.78, 23.383], [0.536, 1.723, 19.646], [2.453, 9.178, 23.814], [0.492, 5.989, 18.047], [0.704, 4.252, 21.994], [0.698, 1.529, 21.798], [2.453, 3.929, 23.812], [9.451, 6.734, 23.752], [7.699, 6.78, 21.797], [8.406, 4.334, 14.208], [2.419, 9.741, 18.201], [5.95, 6.737, 23.752], [9.452, 3.926, 23.805], [2.314, 8.23, 19.908], [2.455, 0.116, 22.285], [9.267, 9.622, 18.142], [5.952, 1.488, 23.755], [5.952, 5.366, 22.281], [2.719, 5.763, 16.179], [9.505, 5.73, 20.236], [7.658, 6.957, 19.689], [4.134, 0.652, 15.647], [7.702, 9.503, 21.994], [5.952, 0.117, 22.284], [9.453, 9.174, 23.806], [5.953, 3.928, 23.809], [7.661, 1.605, 19.726], [4.2, 6.778, 21.795], [0.628, 8.797, 18.0], [9.354, 8.207, 19.738], [9.278, 2.934, 19.839], [6.042, 8.115, 19.969], [4.202, 4.251, 21.995], [4.202, 8.028, 23.382], [7.747, 0.435, 18.115], [6.603, 3.004, 18.989], [7.703, 2.781, 23.383], [6.077, 9.663, 18.473], [5.742, 4.541, 18.276], [4.202, 9.501, 21.996], [2.487, 5.667, 19.952], [2.441, 4.788, 18.035], [4.154, 7.301, 19.803], [9.454, 0.116, 22.282], [0.706, 9.502, 21.996], [2.453, 5.366, 22.282], [7.702, 4.253, 21.993], [6.131, 0.3, 20.148], [5.867, 5.606, 20.089], [1.009, 3.488, 18.755], [2.081, 0.495, 19.792], [4.257, 6.285, 18.017], [9.452, 1.484, 23.755], [0.701, 6.777, 21.798], [5.488, 0.234, 16.868], [5.718, 7.864, 16.621], [7.633, 8.313, 18.012], [10.428, 2.413, 16.266], [10.386, 1.215, 17.586], [8.382, 6.507, 15.741], [4.023, 7.11, 16.33], [7.922, 4.81, 15.853], [6.827, 8.458, 14.3], [8.634, 2.701, 13.656], [6.293, 4.494, 16.274], [7.428, 8.045, 15.97], [2.876, 8.413, 16.539], [7.02, 2.037, 13.506], [0.533, 7.49, 15.717], [4.317, 6.934, 14.49], [9.284, 2.762, 12.007], [2.841, 4.383, 14.102], [9.142, 3.732, 16.756], [7.817, 5.49, 18.266], [5.139, 8.371, 13.831], [4.24, 9.784, 14.268], [1.311, 3.38, 15.951]]}, "structure_after_r2SCAN": {"cell_angstrom": [10.5, 10.5, 29.0], "elements": "O O O O Si O O Si O O O Si O O Si O O Si O O O O O O O O O O Si O Si O Si O O Si O Si O O O O Si O Si O O Si O O Si Si Si O O Si O O O O O Si Si O Si Si O Si Si Si O O O O O O O O O O Hf Hf Hf Hf Hf O Hf O O Hf Hf O O O O O O O O Hf O O O Hf Hf O Hf O O Hf Hf O Hf O O Hf O O O O O O Hf O O Hf Hf Hf O O Hf Hf Hf O Hf O O O O O O O O O O O Ge O O Ge Ge O Ge O Ge O O Ba O O Ba O O Ge O O", "tags": "0100001010110000100011001011011001110111011010101010100011111110001101102121212122212111221212222211221212211112222121111221121121112222111112211111111111111111111111", "positions_angstrom": [[1.927, 1.31, 7.582], [8.058, 8.419, 11.892], [3.949, 4.829, 5.811], [0.362, 1.265, 5.461], [1.901, 1.433, 5.949], [4.692, 8.739, 5.327], [6.511, 6.313, 11.984], [2.369, 4.428, 5.941], [0.947, 1.507, 12.058], [0.579, 6.617, 7.385], [1.054, 6.631, 11.667], [5.446, 5.184, 11.531], [9.398, 4.539, 7.162], [5.057, 4.369, 8.012], [8.849, 8.543, 6.007], [2.846, 0.21, 5.435], [1.164, 9.207, 11.917], [0.757, 1.27, 8.699], [10.086, 7.746, 5.286], [2.122, 8.178, 5.806], [9.454, 0.071, 11.643], [9.117, 5.885, 11.714], [7.41, 8.107, 5.374], [7.438, 3.297, 8.387], [5.5, 2.09, 9.402], [5.612, 6.641, 6.621], [4.986, 7.786, 9.276], [2.561, 7.896, 10.033], [5.364, 5.053, 6.581], [0.688, 4.146, 11.807], [5.096, 2.536, 13.068], [6.166, 9.104, 7.445], [8.04, 3.655, 6.91], [3.978, 2.366, 14.189], [0.065, 5.238, 9.506], [8.896, 8.187, 9.148], [9.86, 1.13, 7.894], [0.547, 0.092, 11.369], [4.673, 1.648, 11.769], [0.382, 2.516, 9.745], [2.357, 2.89, 5.388], [8.233, 9.594, 9.571], [7.879, 6.881, 11.365], [6.804, 4.389, 6.1], [0.075, 2.711, 11.36], [1.598, 4.3, 7.397], [4.544, 8.378, 11.791], [5.981, 8.136, 6.137], [6.865, 0.418, 11.263], [1.528, 5.65, 5.186], [5.503, 0.977, 10.571], [9.491, 1.085, 6.307], [6.01, 3.552, 9.042], [8.904, 10.156, 5.855], [3.611, 9.394, 7.633], [0.962, 7.053, 5.868], [4.978, 4.153, 12.68], [-0.122, 8.081, 9.831], [7.959, 6.99, 9.733], [1.002, 0.088, 9.788], [6.226, 4.373, 10.394], [8.084, 9.884, 11.155], [4.05, 7.502, 10.56], [8.875, 8.168, 7.581], [4.966, 9.235, 8.524], [0.256, 5.11, 7.9], [4.12, 5.921, 10.964], [0.066, 5.478, 11.116], [3.306, 9.262, 6.033], [1.169, 8.0, 10.812], [4.868, 10.278, 9.719], [8.444, 2.309, 6.087], [1.564, 7.423, 23.402], [9.343, 2.32, 14.56], [1.559, 2.174, 23.405], [3.32, 9.757, 18.352], [5.061, 9.863, 23.461], [8.179, 9.628, 15.806], [3.308, 2.213, 21.451], [1.662, 1.296, 16.364], [8.562, 6.052, 21.931], [3.312, 3.466, 23.035], [-0.187, 8.715, 23.033], [8.745, 5.18, 18.326], [6.81, 8.716, 23.033], [8.644, 1.023, 19.718], [-0.196, 7.89, 19.348], [3.15, 4.453, 17.31], [6.811, 2.216, 21.45], [-0.188, 3.465, 23.034], [-0.366, 2.432, 19.382], [1.562, 9.864, 23.465], [-0.389, 6.658, 17.693], [-0.187, 4.937, 21.645], [-0.192, 2.214, 21.449], [1.562, 4.614, 23.463], [8.56, 7.42, 23.403], [6.809, 7.465, 21.448], [7.798, 4.661, 13.852], [1.559, 10.516, 17.914], [5.06, 7.422, 23.403], [8.562, 4.611, 23.456], [1.45, 8.938, 19.597], [1.564, 0.802, 21.936], [8.471, 10.256, 17.824], [5.061, 2.173, 23.405], [5.061, 6.052, 21.932], [1.799, 6.646, 15.909], [8.627, 6.409, 19.882], [6.795, 7.598, 19.35], [3.215, 0.744, 15.267], [6.811, 10.188, 21.645], [5.062, 0.802, 21.935], [8.562, 9.86, 23.456], [5.062, 4.614, 23.46], [6.758, 2.247, 19.362], [3.309, 7.463, 21.446], [-0.141, 9.45, 17.626], [8.526, 8.884, 19.402], [8.358, 3.604, 19.463], [5.184, 8.768, 19.598], [3.311, 4.936, 21.646], [3.311, 8.714, 23.033], [6.918, 1.05, 17.757], [5.624, 3.614, 18.634], [6.812, 3.466, 23.034], [5.24, 10.284, 18.096], [4.929, 5.202, 17.887], [3.312, 10.186, 21.646], [1.628, 6.37, 19.562], [1.515, 5.478, 17.64], [3.281, 7.986, 19.458], [8.563, 0.802, 21.933], [-0.185, 10.188, 21.646], [1.562, 6.051, 21.933], [6.811, 4.938, 21.644], [5.254, 0.946, 19.774], [4.996, 6.253, 19.721], [0.147, 4.184, 18.517], [1.223, 1.218, 19.475], [3.493, 7.027, 17.65], [8.562, 2.17, 23.406], [-0.19, 7.463, 21.448], [4.566, 0.838, 16.547], [4.972, 8.603, 16.233], [6.846, 8.906, 17.669], [9.839, 3.057, 16.095], [9.64, 1.837, 17.364], [7.671, 6.976, 15.413], [3.253, 7.827, 16.008], [7.215, 5.27, 15.427], [6.271, 8.829, 13.958], [8.205, 3.008, 13.43], [5.56, 5.024, 15.85], [6.735, 8.56, 15.682], [2.288, 9.316, 15.975], [6.647, 2.207, 13.431], [-0.224, 8.156, 15.27], [3.736, 7.318, 14.302], [9.01, 2.81, 11.844], [2.827, 4.713, 14.497], [8.377, 4.264, 16.443], [6.933, 6.11, 17.928], [4.593, 8.674, 13.516], [3.676, 10.112, 13.672], [0.605, 4.205, 15.914]]}, "run_times": ["melt and quench of 2 cells with the learned potential PET-MAD, 64 runs (166 atoms): 2,185 to 6,612 s each on 4 vCPUs (AMD EPYC, Intel Xeon).", "r²SCAN relaxation, 128 runs (166 atoms): 106 to 1,053 s each on 16 vCPUs (AMD EPYC, Intel Xeon).", "HSE06 single point, 4 runs (166 atoms): 388 to 528 s each on 16 vCPUs (AMD EPYC)."]}